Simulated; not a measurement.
{"formula": "CsSCN", "space_group": "Pnma", "property": "Seebeck coefficient against doping and temperature", "of": {"carriers": "holes"}, "method": {"name": "Boltzmann equation at a constant relaxation time, on r²SCAN's bands with spin–orbit coupling and without rVV10", "program": "The DFT code and BoltzTraP2 26.3.1", "known_error": "In our only tests with gaps over 1 eV in r²SCAN, on three oxides and TiCoSb, whose gaps reach 2.2 eV, it fell short of all 14 measured coefficients, typically by a third. Our checks add no k-points between the lines that a note describes, so a value can occasionally be off by several times what they show, above all where many bands cross near an edge, as in a supercell."}, "notes": ["Each mass is that of one parabolic band with as many holes and the same conductivity or Seebeck coefficient.", "While one sign of carrier conducts, the coefficient depends on how the relaxation time changes with energy, and not on its length. The second set of values has scattering in proportion to the density of states, which in doped crystals missed measurements by more, nearly always falling short, and sometimes had the wrong sign.", "Doping only moves the Fermi level in the static crystal's bands, which is crude at 10²¹ per cm³. Phonon drag and polarons are left out, and whether the crystal can be so doped or so heated isn't calculated.", "The remaining notes are on the crystal's structure and ground state.", "The gap in r²SCAN+rVV10 is typically 20 to 30% too narrow, by our tests."], "caution": "Some of these results are doubtful; see the notes after them.", "structure": {"cell": {"a": 7.885, "b": 6.186, "c": 8.346}, "sites": [["Cs", "4c", 0.1768, 0.25, 0.1094], ["C", "4c", 0.1697, 0.25, 0.5605], ["N", "4c", 0.2845, 0.25, 0.4698], ["S", "4c", 0.0153, 0.25, 0.6906]], "relaxed_in": "r²SCAN+rVV10", "starting_structure": "a calculated one from the Materials Project"}, "values": {"net_doping_per_cm3": [1e+18, 1e+19, 1e+20, 1e+21], "seebeck_coefficient_microvolt_per_K": {"300 K": [777, 579, 380, 181], "600 K": [813, 614, 415, 213], "900 K": [831, 633, 434, 233]}, "seebeck_coefficient_with_scattering_by_density_of_states_microvolt_per_K": {"300 K": [788, 590, 392, 198], "600 K": [820, 622, 423, 219], "900 K": [830, 632, 433, 230]}, "seebeck_coefficient_by_axis_microvolt_per_K": {"a": {"300 K": [784, 586, 387, 187], "600 K": [811, 612, 413, 209], "900 K": [821, 623, 424, 221]}, "b": {"300 K": [null, null, null, null], "600 K": [935, 736, 538, 344], "900 K": [964, 765, 567, 366]}, "c": {"300 K": [748, 550, 351, 153], "600 K": [812, 614, 416, 220], "900 K": [857, 658, 460, 264]}}, "conductivity_over_relaxation_time_1e18_per_ohm_m_s": {"300 K": [0.0057, 0.057, 0.57, 5.6], "600 K": [0.0051, 0.051, 0.51, 4.9], "900 K": [0.0042, 0.042, 0.42, 4.0]}, "conductivity_over_relaxation_time_by_axis_1e18_per_ohm_m_s": {"a": {"300 K": [0.014, 0.14, 1.4, 14], "600 K": [0.012, 0.12, 1.2, 12], "900 K": [0.01, 0.1, 1.0, 9.6]}, "b": {"300 K": [null, null, null, null], "600 K": [0.00022, 0.0022, 0.022, 0.24], "900 K": [0.00034, 0.0034, 0.034, 0.37]}, "c": {"300 K": [0.0034, 0.033, 0.33, 2.9], "600 K": [0.0026, 0.026, 0.26, 2.4], "900 K": [0.0023, 0.023, 0.23, 2.2]}}, "fermi_level_below_the_valence_band_top_eV": {"300 K": [-0.18, -0.12, -0.06, 0.01], "600 K": [-0.4, -0.28, -0.16, -0.03], "900 K": [-0.63, -0.45, -0.27, -0.08]}, "conductivity_mass_in_electron_masses": {"300 K": [4.9, 4.9, 4.9, 5.0], "600 K": [5.6, 5.6, 5.6, 5.7], "900 K": [6.7, 6.7, 6.7, 7.0]}, "seebeck_mass_in_electron_masses": {"300 K": [9.0, 9.0, 8.9, 8.1], "600 K": [5.9, 5.9, 5.9, 5.4], "900 K": [4.6, 4.6, 4.5, 4.2]}, "highest_power_factor_over_relaxation_time_1e10_W_per_m_K2_s": {"300 K": 18, "600 K": 22, "900 K": 22}, "doping_at_that_power_factor_per_cm3": {"300 K": 1e+21, "600 K": 1e+21, "900 K": 1e+21}, "seebeck_coefficient_at_that_power_factor_microvolt_per_K": {"300 K": 181, "600 K": 213, "900 K": 233}, "gap_of_these_bands_eV": 4.68}, "ground_state": {"method": "r²SCAN+rVV10", "program": "dft", "energy_above_hull_meV_per_atom": 9, "magnetic_order": "none"}, "notes_on_the_results": {"notes": ["The bands have a gap of 4.68 eV, against a gap of 4.69 eV without spin–orbit coupling.", "Within 0.3 eV of their top, the valence bands have maxima at the zone-boundary point k = (0, 0, 0.5) (one valley, shared by 2 bands), at Γ (one valley, 0.16 eV lower), at the zone-boundary point k = (0.5, 0.5, 0.5) (one valley, shared by 2 bands, 0.21 eV lower), at Γ (one valley, 0.25 eV lower) and further off at other points. Here k is in the reciprocal axes of the conventional cell. Valleys with a barrier of under 15 meV between them count as one. Where two bands cross, the interpolation can make the crossing look like a valley.", "The sums count the calculated bands' states within 1.2 eV of the band edges, with BoltzTraP2's limit on the Fermi function's argument (fd._FD_XMAX) set to 60. For the second set, our script finds the mean squared velocity at each energy in bins of 0.005 meV, on up to eight randomly shifted k-meshes.", "BoltzTraP2 interpolated the bands from 312 k-points that symmetry leaves distinct, and misses further points near the edges by about 1 meV. The crystal's lattice planes lie up to 8.3 Å apart, so each k-point near a band edge was put on a line of 16 across the zone, at right angles to those planes. As a check, the sums were repeated with lines of half as many, and with a Fourier series that is smoother from one line to the next, each time with other random shifts. That changes the given tables of Seebeck coefficients and conductivities by 3% or less, with a coefficient's size taken as at least 86 μV/K and at most 500. Any that it changes by over 5%, or doesn't give, is null, as is an axis's coefficient wherever its conductivity is. So is any mass or power factor that rests on one, or itself changes by over 10%, or whose best doping isn't settled.", "The values without an axis are for grains of all orientations side by side. It can conduct under 5% as well along b as it does at best, so the coefficient there is of little use.", "The highest power factor is sought among the dopings of 10¹⁷ to 10²¹ per cm³ that give the coefficient the carriers' own sign, and leave the Fermi level within 0.5 eV of the gap. At 300, 600 and 900 K it is still rising at one of those limits."]}, "run_times": {"this_property": ["r²SCAN single point, 2 runs (16 atoms): 10 s (24 k-points) and 18 s (96 k-points) on 4 vCPUs (AMD EPYC).", "r²SCAN single point with band energies (16 atoms, 24 k-points, bands at 36 k-points): 7 s on 16 vCPUs (AMD EPYC).", "r²SCAN single point with band energies, 2 runs (16 atoms, 24 k-points): 9 s (bands at 7 k-points) and 11 s (bands at 12 k-points) on 4 vCPUs (AMD EPYC).", "r²SCAN+SOC single point with band energies, 3 runs (16 atoms, 24 k-points): from 10 s (bands at 9 k-points) to 35 s (bands at 118 k-points) on 16 vCPUs (AMD EPYC), summing to 59 s.", "r²SCAN+SOC single point with band energies (16 atoms, 24 k-points, bands at 193 k-points): 2.9 min on 16 vCPUs (Intel Xeon).", "BoltzTraP2, band interpolation and Boltzmann transport, 3 runs (16 atoms, 17 bands): from 13 s (312 irreducible k-points) to 16 s (188 irreducible k-points) on 4 vCPUs (AMD EPYC), summing to 43 s.", "BoltzTraP2, band interpolation and search for valleys (16 atoms, 17 bands, 125 irreducible k-points): 3 s on 4 vCPUs (AMD EPYC).", "Together these used 70 vCPU-minutes."]}}